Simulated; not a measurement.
{"formula": "Y2ScRuGa3Ge2", "space_group": "Amm2", "property": "relaxed structure and formation energy", "method": {"name": "r²SCAN", "program": "dft", "known_error": "On alloys and other crystals with few anions or none in our tests, it missed measured formation enthalpies by 0.05 eV per atom and volumes by 1.5% on average. Its competing phases and elements may have used any of our builds. Put on one zero, their energies agreed within 0.13 meV per atom in nine of ten, but about one magnetic run in fifty ended in another state."}, "notes": ["A learned potential took the relaxation's first steps, and DFT finished it. No distortion of lower symmetry was looked for, except any that an order of spins or orbitals brings, so the crystal may be unstable against one.", "The hull is built from a list of measured and predicted phases of these elements, in the same method. Most of those were relaxed by a learned potential and then loosely by DFT, which in a few left the potential's cell as it was.", "In our tests the cohesive energies of 22 transition metals missed by 0.4 eV per atom on average, and a compound carries its elements' errors in proportion.", "The states at the Fermi level are averaged over about 0.1 eV.", "A label such as Ga1 counts that element's sites, in the structure's order.", "Our list of phases has no other structure of this formula, so none was compared."], "values": {"formation_energy_eV_per_atom": -0.795, "energy_above_hull_meV_per_atom": 2, "cohesive_energy_eV_per_atom": 4.67, "band_gap_eV": 0.0, "states_at_fermi_level_per_eV_per_atom": 0.26, "unenhanced_sommerfeld_coefficient_mJ_per_K2_per_mol_of_atoms": 0.61, "density_g_per_cm3": 6.61, "volume_Å3_per_atom": 18.94, "magnetic_order": "none", "dimensions_of_bonding": 3, "is_polar": true, "nearest_neighbours_Å": {"Ru–Ga": 2.59, "Ga–Ge": 2.67, "Sc–Ru": 2.69, "Y–Ru": 2.91}, "neighbours": {"Y": "1 Ru at 2.91 Å, 4 Ge (2 at 2.95 and 2 at 2.99 Å), 6 Ga (2 at 3.18, 2 at 3.22 and 2 at 3.28 Å), 2 Sc at 3.54 and 3.62 Å and 2 Y at 3.60 Å", "Sc": "1 Ru at 2.69 Å, 4 Ge at 2.89 Å, 6 Ga (4 at 3.18 and 2 at 3.29 Å) and 4 Y (2 at 3.54 and 2 at 3.62 Å)", "Ru": "6 Ga (4 at 2.59 and 2 at 2.69 Å), 1 Sc at 2.69 Å and 2 Y at 2.91 Å", "Ga1": "2 Ge at 2.67 Å, 2 Ru at 2.69 Å, 2 Ga at 2.75 Å, 4 Y at 3.22 Å and 2 Sc at 3.29 Å", "Ga2": "2 Ru at 2.59 Å, 2 Ge at 2.69 and 2.78 Å, 2 Ga at 2.71 and 2.75 Å, 2 Sc at 3.18 Å and 4 Y (2 at 3.18 and 2 at 3.28 Å)", "Ge": "3 Ga (1 at 2.67, 1 at 2.69 and 1 at 2.78 Å), 2 Sc at 2.89 Å and 4 Y (2 at 2.95 and 2 at 2.99 Å)"}, "shortest_distances_of_other_pairs_Å": {"Ge–Ge": 3.77}, "lowest_mixture_of_other_formulas": [{"formula": "Y3RuGa3Ge2", "space_group": "P-62m", "share_of_atoms": 0.667, "formation_energy_eV_per_atom": -0.813, "structure_is_from": "Alexandria"}, {"formula": "Sc3RuGa3Ge2", "space_group": "P-62m", "share_of_atoms": 0.333, "formation_energy_eV_per_atom": -0.765, "structure_is_from": "Alexandria"}], "energy_above_that_mixture_meV_per_atom": 2}, "structure": {"cell": {"a": 4.177, "b": 11.787, "c": 6.924}, "sites": [["Y", "4d", 0, 0.2076, 0], ["Sc", "2a", 0, 0, 0.3853], ["Ru", "2a", 0, 0, 0.7732], ["Ga", "2b", 0.5, 0, 0.0176], ["Ga", "4e", 0.5, 0.1151, 0.6714], ["Ge", "4e", 0.5, 0.1599, 0.2901]], "relaxed_in": "r²SCAN", "before_relaxation": {"source": "a calculated one from the Open Quantum Materials Database", "space_group": "Amm2", "cell": {"a": 4.189, "b": 11.853, "c": 6.949}, "sites": [["Y", "4d", 0, 0.2073, 0], ["Sc", "2a", 0, 0, 0.3837], ["Ru", "2a", 0, 0, 0.7754], ["Ga", "2b", 0.5, 0, 0.0228], ["Ga", "4e", 0.5, 0.1156, 0.671], ["Ge", "4e", 0.5, 0.1607, 0.2917]]}}, "notes_on_the_results": {"notes": ["The formation energy is relative to hcp Y (ferromagnetic in r²SCAN, unlike the real metal; the moments lower that metal by about 40 meV per Y atom), hcp Sc (ferromagnetic in r²SCAN, unlike the real metal; the moments lower that metal by about 40 meV per Sc atom), hcp Ru, α-Ga and diamond Ge.", "No lower state came from starting with parallel spins.", "It has no gap, as the valence and conduction bands overlap, by at least 0.53 eV."]}, "run_times": {"relaxation_and_ground_state": ["The learned potential PET-MAD, first guess at the structure, which DFT may not use (9 atoms): 15 s on 4 vCPUs (Intel Xeon).", "r²SCAN single point, 5 runs (9 atoms): from 12 s (180 k-points, light settings) to 30 s (480 k-points) on 4 vCPUs (AMD EPYC), summing to 1.8 min.", "r²SCAN relaxation, 2 runs (9 atoms): 11 s (224 k-points, 5 steps) and 14 s (480 k-points, 4 steps) on 16 vCPUs (AMD EPYC).", "r²SCAN single point with band energies, 2 runs (9 atoms, 288 k-points): 15 s (bands at 233 k-points) and 28 s (bands at 738 k-points) on 16 vCPUs (AMD EPYC).", "r²SCAN single point with band energies (9 atoms, 288 k-points, bands at 35 k-points): 20 s on 4 vCPUs (AMD EPYC).", "Together these used 28 vCPU-minutes."]}}